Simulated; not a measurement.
{"formula": "TaTe4I", "space_group": "P-1", "property": "band gap", "method": {"name": "HSE06, without phonons or spin–orbit coupling, but for the values that name the coupling", "program": "dft", "known_error": "We have no test on such crystals, and in our tests on other compounds of early transition metals HSE06 was usually wider than the measured gap, mostly an edge of absorption, by 0.4 to 1.0 eV."}, "notes": ["The change that spin–orbit coupling makes to the gap is from HSE06 made self-consistent with it.", "Coordinates of k are in the reciprocal axes of the conventional cell."], "structure": {"cell": {"a": 6.729, "b": 7.918, "c": 8.568, "alpha": 112.53, "beta": 102.53, "gamma": 101.03}, "sites": [["Ta", "2i", 0.2495, 0.0013, 0.4989], ["Te", "2i", 0.0315, 0.8773, 0.7069], ["Te", "2i", 0.1198, 0.3288, 0.6704], ["Te", "2i", 0.3836, 0.8568, 0.1916], ["Te", "2i", 0.4614, 0.7483, 0.5751], ["I", "2i", 0.2489, 0.4004, 0.0728]], "relaxed_in": "r²SCAN+rVV10", "starting_structure": "a calculated one from the Materials Project"}, "values": {"band_gap_eV": 0.68, "gap_type": "direct", "valence_top_at": "zone-boundary point k = (0, 0.5, −0.5)", "conduction_bottom_at": "zone-boundary point k = (0, 0.5, −0.5)", "least_direct_gap_eV": 0.68, "band_gap_with_spin_orbit_eV": 0.57, "gap_type_with_spin_orbit": "indirect, but nearly direct", "least_direct_gap_with_spin_orbit_eV": 0.58}, "ground_state": {"method": "r²SCAN+rVV10", "program": "dft", "energy_above_hull_meV_per_atom": 0, "band_gap_eV": 0.44, "band_gap_with_spin_orbit_eV": 0.36, "magnetic_order": "none"}, "notes_on_the_results": {"notes": ["The conduction bands are as low at a point near k = (0.2, −0.13, 0.04), to within 0.01 eV.", "The coupling changes the ground state's gap, and its direct gaps on average, by so little that the bands are taken not to be inverted by it."]}, "run_times": {"this_property": ["HSE06 single point with band energies (12 atoms, 48 k-points, bands at 8 k-points): 44 s on 32 vCPUs (AMD EPYC).", "HSE06 single point with band energies, 2 runs (12 atoms): 31 s (12 k-points, bands at 9 k-points) and 54 s (3×3×3 k-mesh, bands at 10 k-points) on 16 vCPUs (AMD EPYC).", "HSE06 single point (12 atoms, 48 k-points): 3.1 min on 32 vCPUs (AMD EPYC).", "HSE06 single point, 2 runs (12 atoms): 70 s (12 k-points) and 2.7 min (3×3×3 k-mesh) on 16 vCPUs (AMD EPYC).", "HSE06+SOC single point with band energies (12 atoms, 3×3×3 k-mesh, bands at 3 k-points): 6.9 min on 16 vCPUs (AMD EPYC).", "Together these used 5.3 vCPU-hours."]}}